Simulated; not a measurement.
{"formula": "Pb2NbO2(SeO3)2Cl", "space_group": "P2_1", "property": "the gap and the moments in HISS, a hybrid with two range separations", "method": {"name": "a middle-range hybrid, starting from the crystal as relaxed in r²SCAN", "program": "dft", "run_in": "HISS", "in_general": "HISS has exact exchange only at middle range (Lucero et al., 2012). Spin–orbit coupling and zero-point motion are left out. Allowing for those, in our tests it usually beat HSE06 in main-group semiconductors above 1.5 eV (tetrahedral ones mostly within 0.3), copper and silver halides, and wide-gap ionic crystals, though there it stays too narrow. Narrower gaps were too wide, and transition-metal oxides' by up to 3 eV. The DFT code gives the levels and the moments, and our own scripts find the band edges among them.", "caveats": ["Spin–orbit coupling, which is left out, may narrow this gap. In our tests on 186 insulators with lead, pooled over methods from PBE and r²SCAN to hybrids and G₀W₀, it took 0.3 eV off the gap in the median, and up to 1.4.", "The authors of HISS fitted its three parameters partly to the band gaps of a small set of solids, and this crystal may have been among them."]}, "notes": ["The DFT code calculated the crystal as relaxed in r²SCAN, with no atom moved, in HISS, which has exact exchange only at middle range, on PBE: at most 36%, where two electrons are 0.8 Å apart, and none where they meet or are far apart."], "structure": {"cell": {"a": 8.656, "b": 5.429, "c": 10.803, "beta": 112.31}, "sites": [["Pb", "2a", 0.1837, 0, 0.202], ["Pb", "2a", 0.3122, 0.4523, 0.5213], ["Nb", "2a", 0.342, 0.4465, 0.9302], ["Se", "2a", 0.1142, 0.9479, 0.7932], ["Se", "2a", 0.483, 0.4443, 0.2715], ["Cl", "2a", 0.1421, 0.9306, 0.4523], ["O", "2a", 0.0918, 0.3998, 0.2654], ["O", "2a", 0.1262, 0.2184, 0.8807], ["O", "2a", 0.1759, 0.7344, 0.923], ["O", "2a", 0.3185, 0.3815, 0.1267], ["O", "2a", 0.3289, 0.505, 0.7648], ["O", "2a", 0.421, 0.6967, 0.3339], ["O", "2a", 0.4383, 0.2198, 0.3672], ["O", "2a", 0.4695, 0.1415, 0.9637]], "relaxed_in": "r²SCAN", "starting_structure": "a measured one from the Crystallography Open Database"}, "values": {"band_gap_by_HISS_in_eV": 4.14, "excess_of_the_least_direct_gap_over_the_band_gap_by_HISS_in_eV": 0.2}, "notes_on_the_results": {"notes": ["Band gap (HISS): 4.14 eV, indirect, from the zone-boundary point k = (0, 0.5, 0.5) to Γ. The least direct gap is 4.34 eV, at the zone-boundary point k = (0, 0, 0.5). Spin–orbit coupling, which is left out, may narrow this gap. In our tests on 186 insulators with lead, pooled over methods from PBE and r²SCAN to hybrids and G₀W₀, it took 0.3 eV off the gap in the median, and up to 1.4. r²SCAN's own gap is 2.77 eV, from a point near k = (0, 0.38, 0.5) to Γ, and its least direct gap is 2.87 eV. Here k is in the reciprocal axes of the conventional cell."]}, "run_times": {"this_calculation": ["HISS single point with band energies (28 atoms, 30 k-points, bands at 7 k-points): 4.8 min on 32 vCPUs (AMD EPYC)."]}}